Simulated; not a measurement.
{"formula": "CaBi2O5", "space_group": "Cmcm", "property": "surface energy and work function", "of": {"face": "(0 2 1)", "termination": "half a plane of O, with Ca at 0.69 Å beneath it as cut"}, "method": {"name": "r²SCAN on a slab", "program": "dft", "known_error": "In our r²SCAN tests, work functions were 0.2 eV too low on average and up to 0.7 (37 faces of 16 crystals), and five elements' mean surface energies within 21% of measurement; compounds' are untested."}, "notes": ["The surface stress is rough: in our test on one face of a metal, it went from 0.8 to 1.9 N/m with the mesh and the thickness.", "The cut leaves half of one plane on each side, and a face that ends in a whole plane can have very different values.", "The cut breaks 7.3 Bi–O (2.12 to 2.54 Å) and 3.7 Ca–O (2.28 Å) bonds per nm², for the two new faces together.", "The slab is bare and stoichiometric. A learned potential (PET-OMat) chose its cut and starting positions, from which r²SCAN relaxed it. A reconstruction may have been missed, and no other thickness was tried.", "The values leave out spin–orbit coupling."], "caution": "The crystal's structure or ground state is in some doubt; see the notes after the results.", "values": {"surface_energy_J_per_m2": 0.46, "work_function_eV": 5.34, "tensile_surface_stress_averaged_over_directions_N_per_m": 0.4, "outer_atoms_move_out_from_slab_middle_A": {"O": -0.02}}, "structure": {"cell": {"a": 4.268, "b": 11.043, "c": 11.552}, "sites": [["Ca", "4c", 0, 0.194, 0.25], ["Bi", "8f", 0, 0.1346, 0.5679], ["O", "4c", 0, 0.7906, 0.25], ["O", "8f", 0, 0.0527, 0.1064], ["O", "8f", 0, 0.316, 0.0679]], "relaxed_in": "r²SCAN", "starting_structure": "a calculated one from the Alexandria database", "slab": {"atoms": 48, "thickness_A": 14.9, "surface_cell": {"a": 4.27, "b": 12.98, "gamma": 80.5}}}, "ground_state": {"method": "r²SCAN", "program": "dft", "energy_above_hull_meV_per_atom": 84, "magnetic_order": "none"}, "notes_on_the_results": {"notes": ["The remaining notes are on the crystal's structure and ground state.", "Another structure of this formula, one from the Materials Project in space group Pbca, lies 76 meV per atom below the crystal.", "By the formula's charges, its Bi has a partly filled s shell, so in the real crystal those ions may split into two valences and open a gap. In our tests BaBiO₃, SrBiO₃ and BiO₂ were metals with one Bi site, but had gaps in lower forms with two."]}, "run_times": {"this_property": ["The learned potential PET-OMat, first guess at the structure, which DFT may not use (16 atoms): 11 s on 4 vCPUs (AMD EPYC).", "The learned potential PET-OMat, screening and relaxations of candidate slabs, 5 runs: from 56 s (at most 112 atoms, 1 face) to 4.8 min (at most 112 atoms, 13 faces) on 16 vCPUs, summing to 13 min.", "r²SCAN relaxation in a fixed cell, 3 runs (cell with vacuum): from 58 s (32 atoms, 36 k-points, 9 steps) to 94 s (64 atoms, 18 k-points, 8 steps) on 16 vCPUs (AMD EPYC), summing to 3.9 min.", "r²SCAN single point, 6 runs: from 41 s (32 atoms, 65 k-points, cell with vacuum) to 1.8 min (64 atoms, 39 k-points, cell with vacuum) on 16 vCPUs (AMD EPYC), summing to 6.0 min.", "r²SCAN single point with band energies (32 atoms, 65 k-points, bands at 21 k-points, cell with vacuum): 62 s on 16 vCPUs (AMD EPYC).", "Together these used 6.4 vCPU-hours.", "These runs were for 3 cuts of its faces together."]}}